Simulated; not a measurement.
{"formula": "Ba2EuAlO5", "space_group": "P2_1", "property": "magnetic ground state among collinear orders", "method": {"name": "r²SCAN", "program": "dft", "known_error": "On compounds whose moments are Eu's in our tests, it told rightly whether a magnet has a net moment or is an antiferromagnet in 40 of 65, gave a net moment to 25 of the 51 antiferromagnets, and gave moments to all 6 that have no magnetic order. Its competing phases and elements may have used any of our builds. Put on one zero, their energies agreed within 0.13 meV per atom in nine of ten, but about one magnetic run in fifty ended in another state."}, "notes": ["The moments are spins alone, and a site's is that within a sphere whose radius is about 0.4 of its atom's shortest bond.", "A label such as O5 counts that element's sites, in the structure's order.", "r²SCAN puts Eu's filled 4f levels too high, which narrows the gap of a compound of divalent Eu or closes it, and its volume can be 5% too small. It also binds trivalent Eu too weakly, by about 0.6 eV for each Eu atom beyond its usual error, in our test against measurement.", "Beside the open 4f shell of trivalent Ce, Eu or Yb, the gap in r²SCAN usually opens at the 4f levels, and was 4 to 8 times too narrow in our tests on five oxides."], "caution": "Some of these results are doubtful; see the notes after them.", "values": {"magnetic_order": "ferromagnetic", "kind_of_order_is_decided_in_this_method": false, "net_moment_μB_per_formula_unit": 6.0, "magnetisation_T": 0.48, "site_moments_μB": {"Eu": 5.91, "O5": -0.08}, "list_of_orders": [{"order": "parallel spins", "energy_meV_per_magnetic_atom": 0}, {"order": "spins opposed in none of the Eu–Eu pairs at 4.44 Å, all at 5.60 Å and none at 6.00 Å", "energy_meV_per_magnetic_atom": 0.1}, {"order": "spins opposed in none of the Eu–Eu pairs at 4.44 Å, none at 5.60 Å and all at 6.00 Å", "energy_meV_per_magnetic_atom": 0.4}, {"order": "spins opposed in none of the Eu–Eu pairs at 4.44 Å, all at 5.60 Å and all at 6.00 Å", "energy_meV_per_magnetic_atom": 0.4}, {"order": "spins opposed in all of the Eu–Eu pairs at 4.44 Å, none at 5.60 Å and none at 6.00 Å", "energy_meV_per_magnetic_atom": 8.1}]}, "structure": {"cell": {"a": 7.279, "b": 6.063, "c": 7.483, "beta": 117.06}, "sites": [["Ba", "2a", 0.1267, 0.0003, 0.3912], ["Ba", "2a", 0.3239, 0.5, 0.1365], ["Eu", "2a", 0.3984, 0.5007, 0.6529], ["Al", "2a", 0.1655, 0.9962, 0.8409], ["O", "2a", 0.0982, 0.5064, 0.3358], ["O", "2a", 0.2269, 0.0083, 0.0968], ["O", "2a", 0.2582, 0.7466, 0.7884], ["O", "2a", 0.2804, 0.2215, 0.7783], ["O", "2a", 0.4949, 0.7638, 0.5055]], "relaxed_in": "r²SCAN", "starting_structure": "a guess, made by putting other elements into another crystal's structure, and relaxing or resizing it with learned potentials"}, "ground_state": {"method": "r²SCAN", "program": "dft", "energy_above_hull_meV_per_atom": 0}, "notes_on_the_results": {"notes": ["By their coarse meshes of k-points, the list's energies can be several meV off.", "Its Eu has a moment of about 6 μB, which marks it as trivalent, or nearly so. The real trivalent ion has no moment in its ground state, since its orbital moment, which is left out here, cancels its spin. r²SCAN also puts its one empty majority-spin 4f level at or just above the Fermi level, which closes any real gap or makes it far too narrow.", "The magnetic order is undecided, since the lowest states are too close to rank with confidence. One of them has opposed spins and no net moment, and the values are for another. The pairs that O bridges at over 140° are Eu–O–Eu at 4.44 Å (175°).", "This is the lowest state found from 13 collinear starts. The list's distances and energies, per Eu, are from rougher runs with fewer k-points, on the structure relaxed from parallel spins. With the full k-points, and relaxed only where that promised a gain, the best other state lies 0.1 meV per Eu higher. In the rougher runs, an opposed order at +3.1 meV per Eu has a gap in r²SCAN that is 0.14 eV wider than parallel spins'. The list leaves out further states, from +3.1 up."]}}